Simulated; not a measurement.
{"formula": "C16H15", "space_group": "P-1", "property": "effective masses", "method": {"name": "r²SCAN+rVV10 without spin–orbit coupling or phonons, as the bare bands' conductivity masses, averaged over each edge's carriers at 300 K", "program": "The DFT code and BoltzTraP2 26.3.1", "known_error": "We have no test on crystals of molecules, whose masses depend strongly on the functional, and whose real carriers often hop as small polarons."}, "notes": ["A carrier's mass is the harmonic mean over directions.", "The distance to the next band is the least at one k-point, among the states within 0.1 eV of the edge.", "Values are capped at 50 mₑ. A heavier mass is only rough, and the interpolation's noise can make it far too light.", "Coordinates of k are in the reciprocal axes of the conventional cell."], "caution": "The crystal's structure or ground state is in some doubt; see the notes after the results.", "structure": {"cell": {"a": 8.011, "b": 8.686, "c": 9.062, "alpha": 118.63, "beta": 92.65, "gamma": 101.54}, "sites": [["C", "2i", 0.0553, 0.4068, 0.1648], ["C", "2i", 0.0567, 0.8883, 0.1677], ["C", "2i", 0.0793, 0.2587, 0.8603], ["C", "2i", 0.0814, 0.7432, 0.8713], ["C", "2i", 0.1094, 0.5602, 0.3291], ["C", "2i", 0.1352, 0.8915, 0.035], ["C", "2i", 0.1366, 0.4073, 0.0288], ["C", "2i", 0.1559, 0.2681, 0.7267], ["C", "2i", 0.2426, 0.7081, 0.3618], ["C", "2i", 0.2699, 0.5594, 0.0602], ["C", "2i", 0.2821, 0.0481, 0.0701], ["C", "2i", 0.2884, 0.4154, 0.7563], ["C", "2i", 0.2978, 0.8674, 0.5389], ["C", "2i", 0.3197, 0.708, 0.2275], ["C", "2i", 0.343, 0.5601, 0.9218], ["C", "2i", 0.3639, 0.4237, 0.6112], ["H", "2i", 0.0446, 0.5625, 0.4325], ["H", "2i", 0.0992, 0.0033, 0.2962], ["H", "2i", 0.111, 0.1553, 0.5976], ["H", "2i", 0.1433, 0.7437, 0.7674], ["H", "2i", 0.1895, 0.8883, 0.6089], ["H", "2i", 0.2632, 0.176, 0.1699], ["H", "2i", 0.2913, 0.4862, 0.559], ["H", "2i", 0.2956, 0.0595, 0.9561], ["H", "2i", 0.3528, 0.9919, 0.5371], ["H", "2i", 0.3602, 0.2886, 0.5067], ["H", "2i", 0.3962, 0.8478, 0.6121], ["H", "2i", 0.4043, 0.0312, 0.1122], ["H", "2i", 0.4222, 0.8235, 0.2506], ["H", "2i", 0.4475, 0.675, 0.9466], ["H", "2i", 0.4979, 0.5037, 0.6521]], "relaxed_in": "r²SCAN+rVV10", "starting_structure": "a measured one from the Crystallography Open Database"}, "values": {"electron_mass_mₑ": 2.4, "electron_masses_by_direction_mₑ": {"at 10° from b": 1.0, "at 12° from the normal to the bc plane": 4.1, "at 3° from the normal to the ab plane": "over 50"}, "electron_density_of_states_mass_mₑ": 3.5, "effective_density_of_conduction_states_at_300_K_per_cm3": 1.7e+20, "conduction_bottom_at": "zone-boundary point k = (0, 0.5, −0.5)", "distance_to_the_next_conduction_band_eV": 1.66, "hole_mass_mₑ": 2.8, "hole_masses_by_direction_mₑ": {"at 7° from b": 1.2, "at 10° from the normal to the bc plane": 5.4, "at 3° from the normal to the ab plane": 26}, "hole_density_of_states_mass_mₑ": 3.6, "effective_density_of_valence_states_at_300_K_per_cm3": 1.7e+20, "valence_top_at": "zone-boundary point k = (0, 0.5, −0.5)", "distance_to_the_next_valence_band_eV": 1.09}, "ground_state": {"method": "r²SCAN+rVV10", "program": "dft", "energy_above_hull_meV_per_atom": 110, "magnetic_order": "none"}, "notes_on_the_results": {"notes": ["Electrons, whose edge lies at the zone-boundary point k = (0, 0.5, −0.5): 1.00 mₑ at 10° from b, 4.12 at 12° from the normal to the bc plane and 59 at 3° from the normal to the ab plane, with a harmonic mean of 2.39. Their density-of-states mass, with all bands and valleys, is 3.54 mₑ. At the edge's own wavevector, the next band lies 1.74 eV higher. Among the states within 0.1 eV of the edge, that vertical distance falls to about 1.66 eV.", "The remaining notes are on the crystal's structure and ground state.", "The crystal's relaxation began in space group P1 with 62 atoms in the primitive cell, and ended within 0.03 Å of the higher symmetry of space group P-1.", "In our tests on crystals of molecules, so narrow a gap in r²SCAN+rVV10 was typically 25 to 40% narrower than HSE06's, which may itself be too narrow."]}, "run_times": {"this_property": ["r²SCAN+rVV10 single point with band energies, 5 runs (62 atoms, 3×3×3 k-mesh): from 26 s (bands at 61 k-points) to 80 s (bands at 320 k-points) on 16 vCPUs (AMD EPYC), summing to 4.6 min.", "BoltzTraP2, band interpolation and Boltzmann transport (62 atoms, 2 bands, 562 irreducible k-points): 6 s on 4 vCPUs (AMD EPYC).", "Together these used 73 vCPU-minutes."]}}